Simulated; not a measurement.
{"formula": "GeS2", "space_group": "Fdd2", "property": "orbital make-up of the electronic states", "method": {"name": "r²SCAN+rVV10, with Löwdin's projections of the states", "program": "our DFT code", "known_error": "In our tests on 61 crystals, our DFT code and VASP agreed within 0.05 eV on a centre and 1 point on a share nine times in ten, but another choice of orbitals often changes a share by 10 to 60% of itself, and typically moves a centre by 0.1 eV, or by 0.3 for an early metal's d and 0.7 for a metal's p."}, "notes": ["Our DFT code projects the states on free atoms' orbitals, made orthogonal by Löwdin's method, and our own script averages over energy, so counts and shares are approximate.", "A shell's centre is the mean energy of the middle 80% of its filled states, over all its element's atoms, and its marks are the means around their 10% and 90% points. Its count includes its share of the bonds, so a formally empty shell has one too.", "Energies are from the valence-band top, and states are counted down to −17 eV. A shell may have gaps between its marks, so its centre is a mean and needn't be a level. Weight in a distant band can pull a mark far out, and the centre too.", "The shares of the highest filled and the lowest empty state are means over any states that are degenerate with them. Those within 0.3 eV can differ, since a flatter band nearby can outweigh that state.", "The rest of the states lies in shells that aren't named, such as most elements' outer s, or in no orbital, as between the atoms.", "The remaining notes are on the crystal's structure and ground state.", "The gap in r²SCAN+rVV10 is typically 20 to 30% too narrow, by our tests."], "structure": {"cell": {"a": 11.762, "b": 22.524, "c": 6.885}, "sites": [["Ge", "8a", 0, 0, 0], ["Ge", "16b", 0.1243, 0.1124, 0.2664], ["S", "16b", 0.0497, 0.4258, 0.3032], ["S", "16b", 0.0595, 0.3716, 0.8175], ["S", "16b", 0.0908, 0.2712, 0.4115]], "relaxed_in": "r²SCAN+rVV10", "starting_structure": "a calculated one from the Materials Project"}, "values": {"filled_shells": {"Ge 4s": {"electrons_per_atom": 1.2, "centre_eV": -9.74, "lower_mark_eV": -14.4, "upper_mark_eV": -5.7}, "Ge 4p": {"electrons_per_atom": 2.2, "centre_eV": null, "lower_mark_eV": null, "upper_mark_eV": -2.1}, "S 3p": {"electrons_per_atom": 4.5, "centre_eV": -2.09, "lower_mark_eV": -5.8, "upper_mark_eV": -0.3}}, "shares_within_0.3_eV_of_the_valence_band_top_percent": {"S 3p": 97, "Ge 4p": 1, "the rest": 2}, "shares_within_0.3_eV_of_the_conduction_band_bottom_percent": {"S 3p": 44, "Ge 4s": 31, "Ge 4p": 11, "the rest": 13}, "shares_of_the_highest_filled_state_percent": {"S 3p": 98, "Ge 4p": 1, "the rest": 1}, "shares_of_the_lowest_empty_state_percent": {"S 3p": 45, "Ge 4s": 33, "Ge 4p": 10, "the rest": 13}}, "ground_state": {"method": "r²SCAN+rVV10", "program": "our DFT code", "energy_above_hull_meV_per_atom": 6, "magnetic_order": "none"}, "notes_on_the_results": {"notes": ["Part of Ge 4p lies far down, among the s bands, which pull its lower mark down to −12.8 eV, and can pull its centre too, which comes out at −5.95 eV, so neither is given as a value.", "The remaining notes are on the crystal's structure and ground state.", "The crystal's relaxation began in space group Pc with 36 atoms in the primitive cell, and ended within 0.03 Å of the higher symmetry of space group Fdd2.", "The crystal lies 6 meV per atom above another structure of this formula, a measured one (COD 1528803) in space group I-42d."]}, "run_times": {"this_property": ["Our DFT code, r²SCAN+rVV10 single point with density of states (18 atoms, 5×5×5 k-mesh, 10×10×10 k-mesh for the density of states): 94 s on 16 vCPUs (AMD EPYC)."]}}